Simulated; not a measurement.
{"title": "HI turning OH into H₂O, on hydroxylated β-Ga₂O₃(010), with 5.8 terminal OH and 5.8 bridging OH per nm²", "sort": "an anion's removal by an acid", "process": "chemical etching, by neutral molecules or atoms in a vacuum, with no ions, light or solvent", "equation": "*Ga + *OH + HI(g) → *Ga–I + H₂O(g)", "notation": "A star marks an atom that is bound to the rest of the solid, a dot a dangling bond, and (g) one molecule or atom in the gas.", "surface": "hydroxylated β-Ga₂O₃(010), with 5.8 terminal OH and 5.8 bridging OH per nm².", "molecules": ["HI, hydrogen iodide"], "series": [{"series": "A molecule parts over two of the surface's atoms (the proton's relay: none; the surface: hydroxylated β-Ga₂O₃(010), with 5.8 terminal OH and 5.8 bridging OH per nm²; the atoms to which its halves are drawn: Ga and OH)", "what_changes": "the etchant", "here": "HI"}, {"series": "A molecule parts over two of the surface's atoms (the etchant: HI; the proton's relay: none; the atoms to which its halves are drawn: a cation and OH)", "what_changes": "the surface and its site", "here": "hydroxylated β-Ga₂O₃(010), with 5.8 terminal OH and 5.8 bridging OH per nm²; Ga and OH"}], "method": {"slab": "The slab was cut from the bulk crystal, with 6 planes, of which the lowest 2 are held. Water was split on it, at places that were sought with the learned potential PET-MAD and ranked in r²SCAN+rVV10. Its back has the same ending, which is held too. For this record DFT relaxed all but the 64 held atoms of the slab's 168 (Ga₄₈H₃₂O₈₈), in a periodic cell of 11.59 by 12.21 Å at 104° (1.37 nm²) that is 27.5 Å high. The cell's sides and the held atoms' places were set beforehand, with our DFT code, another plane-wave PAW code.", "dft": "Plane-wave PAW DFT in VASP 6.6.1, with a cutoff of 500 eV, the Γ point alone, Gaussian smearing of 0.01 eV and a dipole correction. Each gas is one molecule in a box, at the same cutoff. The PAW datasets are VASP's Ga_d, H_GW, I and O_GW_new, whose projectors are applied in real space on slabs. Structures were converged on r²SCAN+rVV10's own forces, to 0.03 eV/Å unless a doubt says otherwise, by our optimiser, in which a learned potential only chooses the next point. Each energy is then a single point from a fresh start, with its total moment held at a whole number. Where a closed shell on a slab had orbitals that polarise easily, or a narrow gap, a start with opposed moments was tried too, and a triplet if that won, if the gap was narrow or, in r²SCAN+rVV10, if one atom had filled and empty levels close together. A molecule with a small gap was tried at other total moments. Other methods began from r²SCAN+rVV10's moments, and on a slab kept an open shell's total. The lowest state is given, and that search can miss a lower one. The values in HSE06-D3(BJ), rev-vdW-DF2 and RPBE are such single points on r²SCAN+rVV10's structures, and not those methods' own minima or saddles. RPBE has no dispersion term, so can put a state that dispersion binds, as it does a large adsorbed molecule, far too high. Short launches in RPBE start each run, seed its spins, and print the charges of r²SCAN+rVV10's orbitals, which they then hold still. Their energies and forces, of which VASP can warn, aren't used. HSE06's exact exchange is on VASP's coarser grid (PRECFOCK = Fast), which by an estimate puts about 1% of such cases off by 0.02 to 0.05 eV, or over 10% of a small value.", "search": "Paths were searched with the potential PET-MAD (PET-MAD-S 1.6, learned from r²SCAN without spin), with D3(BJ) added. From 16 choices of reacting atoms it relaxed 171 poses with the bonds half made, tried to climb from 23 of them to saddles, and drove the bonds from 16 other starts, and found 3 paths, repeats included. The choices were of these sorts: over two bonded atoms; over two atoms that aren't bonded. 3 of the lowest paths were then tried in DFT. The record gives one that runs downhill from the gas if there is one, and otherwise the lowest, preferring those without side reactions. Each saddle has a negative curvature in DFT, and was followed down on both sides. A lower path, or another reaction altogether, may exist. Any barrier between the gas and the path's start wasn't searched for in DFT. Beside those counts, a second search from 35 new starts, with another learned potential, offered DFT two further paths. The lowest product was also sought by a second search, from new starts.", "zero_point_terms": "They are harmonic, from the vibrations of 18 atoms at and around the reacting bonds, with all the others held. DFT's are from central differences of 0.03 Å, which soften the turning of an X–H, so that a free H₂'s or HF's reads up to about 200i cm⁻¹. "}, "known_errors": ["This sort of step hasn't been checked against measurements. Where 17 saddles from the same search were set against experiments, mostly for small molecules on silicon and metals, r²SCAN+rVV10's energy from the gas was off by 0.38 eV on average (70% of their mean size), and too low in 16. These checks, and any counts of repeated searches, are from calculations in our DFT code, another code. The quickest 26 of 28 steps that were searched afresh in both codes had the same sort of outcome, though in one a search found only a part of the path. Their r²SCAN+rVV10 barriers and other energies differed by a mean 0.018 eV (under 2%), and by at most 0.05 eV but for two reaction energies (0.13 and 0.28 eV), whose searches probably found different products. The other 2 weren't compared.", "In a random 44 steps with a whole barrier, a harder search from another seed moved that by a mean 0.04 eV (3%), and lowered no highest saddle by over 0.05 eV, but in two it found only a barrier 0.3 or 0.5 eV (5 or 48%) higher. Of eight with a partial or stray path, it lowered one by 1.05 eV (75% of those barriers' mean). Of 11 with no barrier, it gave a saddle in one. ", "Energies are electronic ones, extrapolated to no smearing, with no zero-point, thermal or entropy terms and no spin–orbit coupling. They hold for this slab and coverage, and the slab's size wasn't varied for this case."], "doubts": ["Some of these results are doubtful; see the notes after them."], "reacting_bonds": {"mechanism_searched": "The molecule's I goes to Ga. Its H goes to OH, which leaves as H₂O.", "site_and_mechanism": "over two atoms that aren't bonded", "bonds_to_form": ["Ga125–I169", "O155–H170"], "bonds_to_break": ["I169–H170"], "bonds_free_to_break_or_stay": ["O155–Ga127"]}, "outcome": "One saddle was found on the path. The step's largest rise is from the path's end to the products apart.", "values": [{"quantity": "barrier, for a later part of the step", "definition": "The energy of the saddle less that of the path's start.", "eV": {"r²SCAN+rVV10": 0.24, "HSE06-D3(BJ)": 0.26, "rev-vdW-DF2": 0.19, "RPBE": 0.08}, "agreement": "The slab's 3 methods with dispersion span 0.07 eV, or 29% of r²SCAN+rVV10's value.", "zero_point_term_to_add_eV": {"r²SCAN+rVV10": 0.0}}, {"quantity": "saddle's energy from the gas, for a later part of the step", "definition": "The energy of the saddle less that of the reactants apart. It's negative where the saddle lies below the gas's level.", "eV": {"r²SCAN+rVV10": -1.0, "HSE06-D3(BJ)": -1.1, "rev-vdW-DF2": -0.89, "RPBE": -0.39}, "agreement": "The slab's 3 methods with dispersion agree on the sign, and span 0.21 eV, or 21% of r²SCAN+rVV10's value. RPBE, without dispersion, has the same sign as r²SCAN+rVV10.", "zero_point_term_to_add_eV": {"r²SCAN+rVV10": 0.15}}, {"quantity": "reverse barrier, for a part of the step", "definition": "The energy of the saddle less that of the path's end.", "eV": {"r²SCAN+rVV10": 0.42, "HSE06-D3(BJ)": 0.39, "rev-vdW-DF2": 0.4, "RPBE": 0.12}, "agreement": "The slab's 3 methods with dispersion span 0.03 eV, or 7% of r²SCAN+rVV10's value.", "zero_point_term_to_add_eV": {"r²SCAN+rVV10": -0.06}}, {"quantity": "largest rise", "definition": "Each method's own largest rise from one state to a later one, between the reactants and the products, among the states that it calculated. In r²SCAN+rVV10 it's from the path's end to the products apart. In r²SCAN+rVV10 its surface after the step lies 0.69 eV above the lowest product found, so a better way to the gas may need up to that much less.", "eV": {"r²SCAN+rVV10": 1.41, "HSE06-D3(BJ)": 1.25, "rev-vdW-DF2": 1.22, "RPBE": 0.57}, "agreement": "The slab's 3 methods with dispersion span 0.19 eV, or 13% of r²SCAN+rVV10's value.", "zero_point_term_to_add_eV": {"r²SCAN+rVV10": -0.16}}, {"quantity": "adsorption energy", "definition": "The energy of the adsorbed complex less that of the reactants apart. It's negative where the gas binds, before it reacts. Only places near the reacting sites were searched.", "eV": {"r²SCAN+rVV10": -0.42, "HSE06-D3(BJ)": -0.46, "rev-vdW-DF2": -0.36, "RPBE": 0.13}, "agreement": "The slab's 3 methods with dispersion agree on the sign, and span 0.10 eV, or 24% of r²SCAN+rVV10's value. RPBE, without dispersion, has the opposite sign to r²SCAN+rVV10.", "zero_point_term_to_add_eV": {"r²SCAN+rVV10": 0.03}}, {"quantity": "reaction energy", "definition": "The energy of the products apart less that of the reactants apart. It's negative where the step releases energy. The surface after was relaxed from this path's end, and may not be in its lowest form.", "eV": {"r²SCAN+rVV10": -0.01, "HSE06-D3(BJ)": -0.24, "rev-vdW-DF2": -0.07, "RPBE": 0.07}, "agreement": "The slab's 3 methods with dispersion agree on the sign, and span 0.23 eV.", "zero_point_term_to_add_eV": {"r²SCAN+rVV10": 0.05}}, {"quantity": "reaction energy to the lowest product found", "definition": "The same equation's energy, to the lowest product of a separate search over sites and conformers, which a learned potential proposed and DFT relaxed. No path to that product was calculated. This case's series take this value. Its route or site: over two bonded atoms. In it Ga125 is bonded to O105, O132, O137, O113 and I169; I169 is bonded to Ga125.", "eV": {"r²SCAN+rVV10": -0.7, "HSE06-D3(BJ)": -0.93, "rev-vdW-DF2": -0.67, "RPBE": -0.56}, "agreement": "The slab's 3 methods with dispersion agree on the sign, and span 0.26 eV, or 37% of r²SCAN+rVV10's value. RPBE, without dispersion, has the same sign as r²SCAN+rVV10."}, {"quantity": "reaction energy before anything leaves", "definition": "The energy of the path's end less that of the reactants apart.", "eV": {"r²SCAN+rVV10": -1.42, "HSE06-D3(BJ)": -1.5, "rev-vdW-DF2": -1.3, "RPBE": -0.5}, "agreement": "The slab's 3 methods with dispersion agree on the sign, and span 0.20 eV, or 14% of r²SCAN+rVV10's value. RPBE, without dispersion, has the same sign as r²SCAN+rVV10.", "zero_point_term_to_add_eV": {"r²SCAN+rVV10": 0.21}}, {"quantity": "desorption energy of what leaves", "definition": "The energy of the products apart less that of the path's end. It includes the surface's relaxation afterwards, and no barrier to it was searched for. In r²SCAN+rVV10 its surface after the step lies 0.69 eV above the lowest product found, so a better way to the gas may need up to that much less.", "eV": {"r²SCAN+rVV10": 1.41, "HSE06-D3(BJ)": 1.25, "rev-vdW-DF2": 1.22, "RPBE": 0.57}, "agreement": "The slab's 3 methods with dispersion agree on the sign, and span 0.19 eV, or 13% of r²SCAN+rVV10's value. RPBE, without dispersion, has the same sign as r²SCAN+rVV10.", "zero_point_term_to_add_eV": {"r²SCAN+rVV10": -0.16}}], "notes": ["No rate is given, since the barrier or the vibrations that were calculated don't support one."], "states": {"about": "All of these are r²SCAN+rVV10's, unless a key names another method. An atom's number is its place in the cell, and a bonded neighbour is any atom within about 1.3 times the sum of the covalent radii, which at a saddle can be a mere contact. Energies count from the surface before the step, with any arriving gas far away. An imaginary wavenumber is from DFT's curvature along a direction that the optimiser's model gave, so its size is roughly a lower limit. Stiff vibrations are the harmonic ones above 1300 cm⁻¹, of the atoms around the reacting bonds alone. A slab's gap and edges are those of the whole thin slab at its k-points, surface states and underside included, so they aren't the material's own. Where a molecule has no bound empty level, its LUMO is a state of its box. The dipole is the whole cell's, and is positive where its positive end is on top. Bader's charges are from VASP's smooth valence density, in basins that critic2 found, and in tests lay up to 0.23 e from those of our DFT code (about 6% of Si's, and 10% of H's). ", "in_order": [{"state": "the surface before the step", "is": "a minimum", "lengths_Å": {"O155–Ga127": 1.87}, "stiff_vibrations_per_cm": [2923, 3260, 3797, 3826], "bonded_neighbours_Å": {"Ga125": "O105 1.87, O132 1.89, O153 1.90, O137 1.93, O113 2.07", "Ga127": "O155 1.87, O129 1.88, O107 1.88, O135 1.94, O112 2.06", "O155": "H161 0.96, Ga127 1.87"}, "bader_charges_e": {"Ga125": 1.95, "Ga127": 1.96, "O155": -1.29}, "gap_eV": {"r²SCAN+rVV10": 3.4, "HSE06-D3(BJ)": 4.62}, "band_edges_from_the_vacuum_eV": {"r²SCAN+rVV10": {"highest_filled": -6.92, "lowest_empty": -3.52}, "HSE06-D3(BJ)": {"highest_filled": -7.8, "lowest_empty": -3.18}}, "dipole_e_Å": -0.06}, {"state": "the arriving gas", "is": "a molecule of HI", "lengths_Å": {"I169–H170": 1.61}, "stiff_vibrations_per_cm": [2345], "bonded_neighbours_Å": {"I169": "H170 1.61", "H170": "I169 1.61"}, "bader_charges_e": {"I169": 0.04, "H170": -0.04}, "homo_lumo_gap_eV": {"r²SCAN+rVV10": 5.61, "HSE06-D3(BJ)": 6.2}}, {"state": "the adsorbed complex", "is": "a minimum off the path, the lowest that was found with the gas whole, which may lie at another site", "energy_eV": -0.42, "lengths_Å": {"I169–H170": 1.62, "I169–Ga125": 3.6, "I169–H167": 2.96}, "stiff_vibrations_per_cm": [2304, 2857, 3213, 3795, 3795], "bonded_neighbours_Å": {"Ga125": "O105 1.88, O132 1.89, O153 1.91, O137 1.93, O113 2.08", "H167": "O153 0.96", "I169": "H170 1.62", "H170": "I169 1.62"}, "bader_charges_e": {"Ga125": 1.95, "H167": 0.63, "I169": 0.06, "H170": 0.0, "sum over the atoms from the gas": 0.06}, "gap_eV": {"r²SCAN+rVV10": 3.43, "HSE06-D3(BJ)": 4.65}, "dipole_e_Å": -0.13}, {"state": "the path's start", "is": "a minimum", "energy_eV": -1.25, "lengths_Å": {"Ga125–I169": 4.82, "O155–H170": 1.0, "I169–H170": 2.36, "O155–Ga127": 2.02}, "stiff_vibrations_per_cm": [1611, 3015, 3095, 3289, 3534, 3817], "bonded_neighbours_Å": {"Ga125": "O105 1.86, O132 1.87, O153 1.90, O137 1.95, O113 2.08", "Ga127": "O107 1.86, O129 1.87, O135 1.91, O112 1.99, O155 2.02", "O155": "H161 0.98, H170 1.00, Ga127 2.02", "I169": "Ga128 3.13", "H170": "O155 1.00"}, "bader_charges_e": {"Ga125": 1.95, "Ga127": 1.97, "O155": -1.35, "I169": -0.62, "H170": 0.66, "sum over the atoms from the gas": 0.04}, "gap_eV": {"r²SCAN+rVV10": 2.61, "HSE06-D3(BJ)": 3.37}, "dipole_e_Å": -0.27, "other_bonds_since_the_reactants": "Ga128–I169 formed"}, {"state": "the saddle", "is": "a saddle", "energy_eV": -1.0, "lengths_Å": {"Ga125–I169": 3.42, "O155–H170": 0.98, "I169–H170": 2.86, "O155–Ga127": 2.04}, "angles_deg": {"H170–I169–Ga125": 74, "I169–H170–O155": 176, "Ga127–O155–H170": 124}, "stiff_vibrations_per_cm": [1610, 2815, 3329, 3387, 3609, 3676], "bonded_neighbours_Å": {"Ga125": "O132 1.88, O105 1.89, O153 1.91, O137 1.96, O113 2.14", "Ga127": "O129 1.86, O107 1.86, O135 1.88, O112 2.00, O155 2.04", "O155": "H161 0.97, H170 0.98, Ga127 2.04", "I169": "none", "H170": "O155 0.98"}, "bader_charges_e": {"Ga125": 1.92, "Ga127": 1.98, "O155": -1.33, "I169": -0.68, "H170": 0.69}, "gap_eV": {"r²SCAN+rVV10": 2.18, "HSE06-D3(BJ)": 2.91}, "dipole_e_Å": -0.54}, {"state": "the path's end", "is": "a minimum", "energy_eV": -1.42, "lengths_Å": {"Ga125–I169": 2.75, "O155–H170": 0.99, "I169–H170": 3.87, "O155–Ga127": 2.02}, "stiff_vibrations_per_cm": [1696, 2820, 3214, 3242, 3285, 3727], "bonded_neighbours_Å": {"Ga125": "O132 1.90, O105 1.94, O153 1.95, O137 2.06, O113 2.20, I169 2.75", "Ga127": "O129 1.85, O107 1.86, O135 1.88, O112 2.00, O155 2.02", "O155": "H170 0.99, H161 0.99, Ga127 2.02", "I169": "Ga125 2.75", "H170": "O155 0.99"}, "bader_charges_e": {"Ga125": 1.85, "Ga127": 1.97, "O155": -1.33, "I169": -0.56, "H170": 0.7}, "gap_eV": {"r²SCAN+rVV10": 2.39, "HSE06-D3(BJ)": 3.17}, "dipole_e_Å": -0.43}, {"state": "the surface after the step", "is": "a minimum", "lengths_Å": {"Ga125–I169": 2.74}, "stiff_vibrations_per_cm": [2471, 3547, 3728], "bonded_neighbours_Å": {"Ga125": "O132 1.91, O105 1.95, O153 1.96, O137 2.03, O113 2.19, I169 2.74", "Ga127": "O129 1.81, O135 1.83, O107 1.84, O112 1.91", "I169": "Ga125 2.74"}, "bader_charges_e": {"Ga125": 1.85, "Ga127": 1.9, "I169": -0.56}, "gap_eV": {"r²SCAN+rVV10": 2.29, "HSE06-D3(BJ)": 3.07}, "band_edges_from_the_vacuum_eV": {"r²SCAN+rVV10": {"highest_filled": -6.34, "lowest_empty": -4.05}, "HSE06-D3(BJ)": {"highest_filled": -6.78, "lowest_empty": -3.7}}, "dipole_e_Å": -0.45}, {"state": "the leaving gas", "is": "a molecule of H₂O", "lengths_Å": {"O155–H170": 0.96}, "stiff_vibrations_per_cm": [1628, 3778, 3882], "bonded_neighbours_Å": {"O155": "H170 0.96, H161 0.96", "H170": "O155 0.96"}, "bader_charges_e": {"O155": -1.22, "H170": 0.61}, "homo_lumo_gap_eV": {"r²SCAN+rVV10": 7.19, "HSE06-D3(BJ)": 7.96}}]}, "structures": {"about": "Positions in Å of the reacting groups and the atoms that hold them, with the vacuum along +z. The minima and saddles are r²SCAN+rVV10's. The slab is periodic in its plane, so two bonded atoms may be printed a cell apart.", "the path's start": "O105 4.28 4.04 14.03; O107 4.41 7.84 14.05; O112 7.07 7.94 14.18; O113 1.63 3.88 14.18; Ga125 3.19 3.96 15.54; Ga127 5.58 7.88 15.50; Ga128 -0.25 7.83 15.68; O129 5.86 9.73 15.56; O132 2.77 2.14 15.66; O135 5.80 6.00 15.71; O137 2.88 5.88 15.65; O153 4.50 4.07 16.91; O155 4.87 8.04 17.38; H161 4.92 8.97 17.68; I169 1.64 7.68 18.18; H170 3.93 7.75 17.60", "the saddle": "O105 4.28 4.02 14.05; O107 4.38 7.87 14.03; O112 7.05 7.94 14.17; O113 1.64 3.89 14.20; Ga125 3.23 3.98 15.62; Ga127 5.55 7.83 15.48; Ga128 -0.33 7.85 15.56; O129 5.84 9.66 15.62; O132 2.81 2.15 15.67; O135 5.86 5.99 15.67; O137 2.94 5.92 15.62; O153 4.71 4.04 16.83; O155 4.67 7.81 17.33; H161 4.46 8.66 17.74; I169 2.10 5.24 18.60; H170 3.99 7.15 17.61", "the path's end": "O105 4.21 4.11 14.14; O107 4.37 7.87 14.02; O112 7.04 7.98 14.15; O113 1.62 3.89 14.18; Ga125 3.15 3.95 15.77; Ga127 5.54 7.90 15.47; Ga128 -0.33 7.85 15.56; O129 5.86 9.71 15.63; O132 2.86 2.09 15.57; O135 5.84 6.05 15.68; O137 2.78 5.97 15.73; O153 4.80 4.08 16.81; O155 4.19 7.84 16.97; H161 3.56 8.58 16.78; I169 1.77 3.93 18.15; H170 3.66 7.03 16.80"}, "notes_on_the_results": {"doubts": ["At the path's start I169–H170 parted already. No saddle was located for that, and one may lie higher.", "One of the potential's lowest adsorbed complexes reacted as DFT relaxed it, by this step or another, so there may be a way with no barrier."]}, "run_times": ["search for the step's paths with the learned potential PET-MAD and D3(BJ) (170 atoms): 7,047 s on 16 vCPUs (AMD EPYC).", "starts for a second search with the learned potential PET-MAD and D3(BJ) (170 atoms): 465 s on 8 vCPUs (AMD EPYC).", "searches for saddles and their ends with a learned potential, and not DFT (170 atoms): 146 s on one shared H100.", "single points on a second search's paths with the learned potential PET-MAD and D3(BJ) (170 atoms): 291 s on 4 vCPUs (AMD EPYC).", "r²SCAN+rVV10 relaxation in VASP, with the learned potential PET-MAD choosing the steps, 9 runs (167 to 170 atoms): 1,027 to 3,102 s each on 32 vCPUs (AMD EPYC, Intel Xeon).", "r²SCAN+rVV10 single point in VASP, after a rough start in RPBE, 12 runs (167 to 170 atoms): 686 to 2,320 s each on 32 vCPUs (AMD EPYC, Intel Xeon).", "r²SCAN+rVV10 relaxation of a molecule in VASP, with the learned potential PET-MAD choosing the steps, 2 runs (2 to 3 atoms): 52 to 106 s each on 8 vCPUs (AMD EPYC).", "r²SCAN+rVV10 single point of a molecule in VASP, after a rough start in RPBE, 2 runs (2 to 3 atoms): 107 to 125 s each on 8 vCPUs (AMD EPYC).", "r²SCAN+rVV10 search for saddles and their ends in VASP, with the learned potential PET-MAD choosing the steps, 3 runs (170 atoms): 6,323 to 14,194 s each on 32 vCPUs (AMD EPYC).", "search for the lowest product with the learned potential PET-MAD and D3(BJ) (170 atoms): 334 s on 16 vCPUs (Intel Xeon).", "first guesses at the step's saddles with the learned potential PET-MAD and D3(BJ) (170 atoms): 315 s on 16 vCPUs (Intel Xeon).", "relaxations with a learned potential, and not DFT (167 atoms): 35 s on one shared H100.", "checks of the proposed structures with the learned potential PET-MAD and D3(BJ) (170 atoms): 43 s on 8 vCPUs (AMD EPYC).", "relaxations with the learned potential PET-MAD and D3(BJ) (167 atoms): 166 s on 8 vCPUs (AMD EPYC).", "rev-vdW-DF2 single point in VASP, after a rough start in RPBE, 6 runs (167 to 170 atoms): 511 to 2,343 s each on 16 vCPUs (AMD EPYC, Intel Xeon).", "RPBE single point in VASP, after a rough start in RPBE, 7 runs (167 to 170 atoms): 434 to 1,740 s each on 16 vCPUs (AMD EPYC, Intel Xeon).", "HSE06-D3(BJ) single point in VASP, after a rough start in RPBE, 7 runs (167 to 170 atoms): 1,232 to 2,434 s each on 32 vCPUs (AMD EPYC, Intel Xeon).", "rev-vdW-DF2 single point of a molecule in VASP, after a rough start in RPBE, 2 runs (2 to 3 atoms): 33 to 34 s each on 8 vCPUs (AMD EPYC).", "RPBE single point of a molecule in VASP, after a rough start in RPBE, 2 runs (2 to 3 atoms): 17 to 18 s each on 8 vCPUs (AMD EPYC).", "HSE06-D3(BJ) single point of a molecule in VASP, after a rough start in RPBE, 2 runs (2 to 3 atoms): 26 to 28 s each on 8 vCPUs (AMD EPYC).", "a single point in VASP, with no result as it ran out of memory: 1,294 s on 16 vCPUs (AMD EPYC).", "rev-vdW-DF2 single point in VASP, after a rough start in RPBE (170 atoms): 1,744 s on 32 vCPUs (AMD EPYC).", "r²SCAN+rVV10 force constants by finite differences in VASP, 6 runs (167 to 170 atoms): 18,342 to 30,206 s each on 32 vCPUs (AMD EPYC, Intel Xeon).", "r²SCAN+rVV10 force constants by finite differences in VASP, 2 runs (2 to 3 atoms): 300 to 356 s each on 8 vCPUs (AMD EPYC)."]}